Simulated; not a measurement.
{"material": "amorphous Sb₅₄Te₄₆", "nominal_atomic_percent": {"Sb": 54.0, "Te": 46.0}, "how_its_cells_were_made": "A learned potential (a NEP) cooled 6 melts of about 100 atoms (starting temperature 1200 K) at 2.1 K/ps, under 0.3 GPa, and another, PET-MAD, annealed them. VASP, in r²SCAN+rVV10 without spin, then relaxed each glass's atoms and volume at 0 K. The melts were cooled under a load, which was chosen to bring six trial glasses near their measured densities. So fast a quench leaves more disorder than a real glass has, and the composition may really crystallise or unmix.", "cells": 6, "density": {"method": "The volume that VASP's r²SCAN+rVV10 gave after the learned potential's quench.", "known_error": "It was about 4% under the measured density in 32 chalcogenide glasses and films.", "g_per_cm3": 5.96}, "thermal_conductivity": {"method": "Calculated by the harmonic theory of Allen and Feldman, in r²SCAN+rVV10 without spin, by our plane-wave PAW DFT code. That relaxed each cell's atoms again at its volume, to 0.003 eV/Å, and found its force constants by perturbation theory, at 300 eV and Γ. They were interpolated to 4×4×4 wavevectors, with the long-ranged forces of the Born charges. Those forces are left out in cells 2, 4, 5 and 6, and the levels there are smeared by 0.05 eV. A mode's diffusivity sums its couplings to the others by the heat flux, and we gave that sum's delta function a Gaussian's standard deviation of 0.26 to 0.27 meV, which is four spacings of the lower half of the modes. The modes have Bose–Einstein statistics, and the structure is frozen at every temperature. Anharmonicity, the long free paths of sound waves, any electrons' heat and a film's interfaces are left out.", "known_error": "It usually reads low, and it failed its check on changes. For about 35 chalcogenide glasses and films at room temperature, it gave a median of about 0.75 of the measured value, and 0.6 to 1.15 for eight in ten. Most bulk selenides read about 0.7, as did Ge₂Sb₂Te₅, the best-measured film, while one laboratory's films and two Te-rich glasses mostly read high. It followed the changes among bulk Ge–Ga–Se glasses, but among like tellurides it did worse than assuming none. Other temperatures are unchecked, and many such glasses soften or crystallise below 600 K.", "numerical_tests": "In tests on about ten chalcogenide cells, another k-point moved the value at 300 K by up to 4%, and the recommended 500 eV by about 1% at most. Leaving out the Born charges' forces lowered it by 2 to 6%. VASP's force constants, with our own sum, gave 7% more in one cell. Twice the atoms moved GeSe₂'s by −1 ± 3%.", "cautions": ["Some of these results are doubtful; see the notes after them."], "at_300_k_w_per_m_k": 0.171, "its_standard_error_over_the_cells": 0.007, "by_cell_at_300_k_w_per_m_k": {"1": 0.16, "2": 0.207, "3": 0.168, "4": 0.166, "5": 0.157, "6": 0.17}, "thermal_diffusivity_at_300_k_mm2_per_s": 0.146, "by_temperature_w_per_m_k": {"100 K": 0.16, "150 K": 0.167, "200 K": 0.169, "250 K": 0.17, "300 K": 0.171, "400 K": 0.172, "500 K": 0.172, "600 K": 0.172}, "notes_on_the_results": {"cautions": ["In cells 2, 3, 4 and 6, some interpolated modes away from Γ are imaginary, and are left out.", "Cell 2: Its response to a field was very uneven, or off by over 10% by the program's estimate, so it was run again without the field."]}}, "minimum_thermal_conductivity": {"method": "Cahill and Pohl's formula, for comparison, with the speeds of sound from Voigt's averages of VASP's r²SCAN+rVV10 elastic constants. For those a learned potential proposed how the ions follow a strain.", "known_error": "It reads high. For about 35 chalcogenides, the value at 300 K was a median 1.3 times the measured one, and 1.1 to 2.1 for eight in ten. Such cells' Young's moduli average about 14% under the measured ones, so the speeds are probably a little low.", "longitudinal_and_transverse_speeds_km_per_s": [2.29, 1.24], "at_300_k_w_per_m_k": 0.25, "at_high_temperature_w_per_m_k": 0.25}, "thermodynamics": {"method": "Our harmonic sums over the same r²SCAN+rVV10 modes of our DFT code, at constant volume.", "known_error": "They weren't checked against measurements. They leave out anharmonicity, expansion, the glass transition and the configurational entropy.", "heat_capacity_j_per_g_k": {"100 K": 0.17, "150 K": 0.185, "200 K": 0.192, "250 K": 0.195, "300 K": 0.196, "400 K": 0.198, "500 K": 0.199, "600 K": 0.199}, "vibrational_entropy_at_300_k_j_per_k_and_mole_of_atoms": 50.2, "zero_point_energy_mev_per_atom": 17.0}, "vibrations": {"method": "Our sums over the same harmonic r²SCAN+rVV10 modes and Allen–Feldman diffusivities of our DFT code, with the cells pooled. A participation ratio is 1 where all atoms share a mode's energy equally.", "known_error": "They weren't checked against measurements. In four cells of various glasses, VASP's wavenumbers agreed within about 5 cm⁻¹ (root mean square). So small a cell describes the lowest band poorly, and overstates a localised mode's participation ratio.", "columns": ["per cent of the modes", "their mean diffusivity in mm²/s", "per cent of the conductivity at 300 K", "their mean participation ratio at Γ", "per cent of the infrared intensity at Γ, by the Born charges of cells 1 and 3"], "by_wavenumber_per_cm": {"0 to 20": [3.5, 0.566, 13.7, 0.42, 1.7], "20 to 40": [12.9, 0.288, 26.0, 0.52, 5.8], "40 to 60": [17.3, 0.202, 24.2, 0.52, 9.2], "60 to 80": [15.6, 0.149, 16.1, 0.47, 13.6], "80 to 100": [9.0, 0.092, 5.8, 0.28, 16.7], "100 to 120": [6.5, 0.058, 2.6, 0.16, 18.4], "120 to 140": [10.5, 0.061, 4.3, 0.26, 18.4], "140 to 160": [16.5, 0.055, 6.1, 0.31, 12.0], "160 to 180": [8.2, 0.026, 1.4, 0.17, 4.4], "180 to 200": [0.1, 0.0, 0.0, 0.03, 0.0]}}, "notes_on_the_results": {"remarks": ["6 of the 6 melts showed Bragg peaks at first, and ended amorphous only when cooled again, faster."]}, "run_times": ["r²SCAN+rVV10 relaxation, perturbation theory with a field and Allen–Feldman sums in our DFT code, 3 runs (100 atoms): 3,075 to 3,723 s each on 16 vCPUs (AMD EPYC).", "r²SCAN+rVV10 relaxation, perturbation theory and Allen–Feldman sums in our DFT code, 4 runs (100 atoms): 2,818 to 3,529 s each on 16 vCPUs (AMD EPYC)."]}